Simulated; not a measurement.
{"material": "amorphous SiO₂/largely crystalline HfO₂ with an oxide layer of 75% Ho and 25% Nb", "family": "dipole layers between amorphous silica and largely crystalline hafnia", "design": {"dopant": "Nb", "codopant": "Ho", "share": 75}, "added_cations_1e14_per_cm2": {"Ho": 5.44, "Nb": 1.81}, "method": "Learned potentials made this structure. NEP89 quenched the two films, and PET-MAD relaxed them, and then, with every mass set to 25 u, melted the middle of the stack at 5000 K, held it at 3200 K for 4.5 ps, cooled it to 1400 K in 9 ps and then to 100 K, and relaxed it. r²SCAN in our DFT code at 500 eV (PAW, Γ point, dipole correction) then relaxed it for up to 12 steps, towards 0.12 eV/Å. Atoms tagged 0 stayed where the potentials put them, and those tagged 2 moved as one body. The undoped stacks' and crystalline oxides' values were calculated beforehand in our DFT code, with the same PAW files. A threshold shift is the vacuum step of a blank, which is the same stack with a layer of HfO₂, less this stack's. The learned potential is poor for open 4f shells, so it melted Y in place of Ho, and only the DFT relaxation tells the two apart. There Ho is trivalent, with its 4f electrons held in the core, so their levels are left out of the gap.", "check_against_measurements": "This method missed its check: for six elements, differences between mean shifts were 0.32 V off, where 0.25 was allowed and predicting no change gives 0.44. That supports a large change's direction, and not its size. The other quantities are unchecked. No measured shift was compared for Ho. No measured shift was compared for Nb.", "limits": "There is no silicon channel, gate metal or fixed charge, and the layer was put at the interface by hand. The potentials have no explicit long-range electrostatics. PET-MAD's energies favour large dipoles more than r²SCAN's do, so it probably exaggerates differences between layers. The slab's free faces can set its gap. The melt's height is fixed by an assumed volume for each oxide, which the added thickness mostly repeats.", "note": "This is one small glass. Its step scatters from glass to glass by 0.6 to 1.2 V, depending on the layer, so only the mean of many is a prediction. A state's shares are as our DFT code divides it among the atoms, and another division would give other shares.", "caution": "Some of these results are doubtful; see the notes after them.", "zero_of_the_shifts": "The blank only adds HfO₂ to HfO₂, which should shift nothing, yet its vacuum step lies 0.26 ± 0.05 V from that of the stack with no layer, for an unknown cause. So the zero of these shifts is unsure by about that much, and those from the blank were mostly more negative than the measured ones.", "threshold_shift_of_all_cells_V": {"mean": -0.393, "standard_error": 0.077, "cells": 127, "mean_from_the_stack_with_no_layer": -0.137}, "r2SCAN": {"vacuum_step_hafnia_less_silica_eV": -0.409, "slab_gap_eV": 3.463, "highest_filled_state_shares": {"O": 0.96, "Si": 0.0, "Hf": 0.04, "Nb": 0.0, "Ho": 0.0}, "lowest_empty_state_shares": {"O": 0.37, "Si": 0.02, "Hf": 0.04, "Nb": 0.56, "Ho": 0.01}, "threshold_shift_V": -0.339, "largest_force_left_eV_per_angstrom": 0.06, "dopants": {"Ho": {"effective_coordination_number": 5.54, "oxygen_bond_angstrom": 2.238, "share_of_its_oxygens_on_Si": 0.52, "share_of_its_oxygens_on_Hf": 0.52}, "Nb": {"effective_coordination_number": 4.37, "oxygen_bond_angstrom": 1.878, "share_of_its_oxygens_on_Si": 0.33, "share_of_its_oxygens_on_Hf": 0.44}}, "Si_O_Si_bridges": 39, "oxygens_on_one_Si": 17, "O_O_bonds": 0}, "structure_from_the_learned_potentials": {"cell_angstrom": [10.5, 10.5, 29.0], "elements": "O Si Si O Si Si O O O O O O O O Si Si O Si O O Si O Si O O O O O O O O O Si Si Si Si O Si O O O O O O O O O Si Si Si O O Si O Si Si Si O O Si O Si O O O O O O O O Si O O O O Hf O Hf Hf O O Hf O O Hf O O O O O O O O O Hf O O O O Hf Hf O Hf Hf Hf O O Hf O Hf O O Hf Hf Hf O Hf O Hf Hf O Hf O O O O O O O O O O O O Hf O O Hf O O Hf Hf O O O O O O O Nb O O O O Ho Ho Ho O Ho Nb O O O Ho Ho O", "tags": "0011110101001001111010101000011110000011100111111000010001011110000010012121122121112112222211121212122112222122222112121111111221211112222112121111111111111111111111", "positions_angstrom": [[3.792, 8.636, 7.62], [7.759, 6.128, 5.887], [9.779, 0.987, 9.247], [4.276, 8.442, 14.202], [10.435, 8.737, 8.824], [0.792, 10.065, 13.402], [2.529, 9.743, 5.691], [4.068, 5.474, 9.855], [0.84, 8.974, 7.494], [9.62, 7.381, 8.882], [9.82, 1.981, 8.023], [0.315, 0.647, 6.003], [1.77, 10.437, 12.068], [5.934, 2.507, 5.597], [5.158, 8.145, 8.362], [6.548, 4.039, 11.096], [9.872, 6.547, 15.657], [3.184, 1.048, 9.083], [5.443, 3.744, 12.256], [5.305, 6.587, 7.979], [2.208, 9.295, 10.898], [7.894, 6.068, 7.498], [5.126, 6.477, 10.662], [7.062, 10.428, 5.551], [10.235, 1.389, 10.646], [6.581, 5.103, 5.439], [7.075, 1.338, 7.749], [5.059, 8.904, 5.314], [7.426, 7.683, 5.478], [5.199, 7.99, 9.982], [7.08, 1.577, 12.822], [6.354, 3.08, 9.793], [9.367, 4.758, 11.365], [0.003, 4.905, 6.026], [1.467, 10.311, 6.776], [2.9, 5.617, 5.82], [6.392, 8.9, 7.619], [5.436, 4.038, 5.904], [3.344, 2.311, 13.226], [6.485, 5.586, 10.564], [6.535, 0.628, 10.224], [0.161, 3.307, 5.873], [8.515, 2.015, 5.7], [7.987, 4.025, 11.911], [0.865, 8.881, 10.118], [2.674, 8.056, 11.771], [2.719, 2.203, 10.061], [10.208, 1.401, 15.192], [6.1, 1.63, 9.04], [7.073, 1.446, 6.131], [10.377, 5.223, 7.625], [4.625, 1.343, 8.328], [3.629, 8.592, 5.984], [9.012, 4.985, 9.793], [6.535, 8.962, 5.98], [9.963, 1.967, 6.403], [4.356, 5.309, 8.244], [3.205, 10.114, 9.925], [9.2, 5.596, 5.305], [4.16, 3.726, 13.301], [7.652, 9.556, 12.021], [6.712, 0.342, 11.852], [9.383, 10.007, 8.843], [1.372, 5.433, 5.352], [4.016, 4.548, 5.233], [2.956, 5.472, 7.446], [5.168, 4.098, 7.52], [2.117, 0.875, 7.85], [1.059, 1.632, 16.082], [3.246, 7.139, 5.413], [9.157, 5.873, 8.478], [0.175, 3.966, 11.693], [4.188, 7.363, 23.767], [2.765, 5.402, 17.722], [0.691, 10.177, 23.722], [6.051, 10.174, 19.599], [4.217, 9.145, 20.055], [0.69, 3.558, 22.232], [4.191, 8.809, 22.245], [6.686, 8.952, 15.397], [5.942, 4.972, 21.75], [2.767, 4.944, 19.684], [0.2, 1.08, 13.635], [5.857, 4.236, 17.989], [4.189, 3.557, 22.234], [1.034, 4.576, 16.012], [7.647, 8.884, 20.148], [5.942, 10.222, 21.76], [0.689, 4.923, 23.707], [7.688, 10.177, 23.721], [7.692, 4.924, 23.707], [2.44, 4.971, 21.751], [5.579, 6.536, 16.8], [3.881, 0.308, 15.985], [2.378, 9.167, 19.284], [7.687, 2.119, 23.763], [3.544, 2.963, 17.099], [7.687, 7.364, 23.765], [6.912, 1.767, 16.361], [5.939, 6.219, 23.337], [5.948, 5.328, 19.714], [4.188, 2.117, 23.765], [0.69, 8.811, 22.247], [9.146, 7.899, 19.263], [4.432, 4.866, 16.582], [2.44, 2.442, 21.95], [9.44, 7.696, 21.955], [7.69, 8.81, 22.246], [9.438, 10.223, 21.765], [3.178, 6.909, 13.377], [5.939, 7.696, 21.954], [2.439, 10.224, 21.762], [9.439, 6.218, 23.337], [9.438, 0.976, 23.346], [2.439, 6.219, 23.337], [0.556, 8.568, 19.956], [6.991, 2.456, 18.354], [0.69, 2.119, 23.762], [9.415, 4.674, 19.558], [5.939, 0.972, 23.344], [10.182, 8.941, 13.121], [9.598, 4.404, 16.285], [3.355, 6.329, 15.447], [7.854, 6.238, 19.527], [0.798, 4.071, 20.028], [5.51, 1.521, 19.212], [5.829, 9.49, 17.756], [9.439, 2.444, 21.951], [4.194, 10.175, 23.719], [9.03, 3.482, 17.963], [4.191, 4.923, 23.707], [7.777, 4.816, 15.591], [8.028, 7.163, 13.994], [8.6, 8.543, 17.51], [1.506, 6.419, 16.333], [9.44, 4.971, 21.749], [5.938, 2.444, 21.951], [7.688, 3.558, 22.232], [2.44, 7.697, 21.955], [4.226, 3.788, 20.128], [7.559, 10.281, 16.72], [2.44, 0.974, 23.345], [7.8, 0.596, 18.586], [0.69, 7.363, 23.766], [2.422, 8.185, 17.552], [4.973, 6.769, 12.24], [1.258, 6.885, 14.16], [1.82, 9.704, 14.532], [9.401, 2.804, 15.044], [2.728, 1.376, 16.956], [9.285, 0.228, 15.727], [2.338, 0.506, 18.559], [3.141, 4.916, 12.984], [5.261, 10.266, 12.403], [7.138, 2.963, 14.451], [4.468, 8.413, 16.42], [3.696, 0.124, 13.773], [9.63, 6.211, 12.089], [6.339, 8.382, 13.199], [9.874, 7.162, 13.67], [10.12, 6.118, 18.302], [7.57, 3.668, 20.072], [4.932, 3.9, 14.765], [7.622, 7.003, 16.168], [1.46, 2.362, 11.763], [4.264, 6.328, 19.746]]}, "structure_after_r2SCAN": {"cell_angstrom": [10.5, 10.5, 29.0], "elements": "O Si Si O Si Si O O O O O O O O Si Si O Si O O Si O Si O O O O O O O O O Si Si Si Si O Si O O O O O O O O O Si Si Si O O Si O Si Si Si O O Si O Si O O O O O O O O Si O O O O Hf O Hf Hf O O Hf O O Hf O O O O O O O O O Hf O O O O Hf Hf O Hf Hf Hf O O Hf O Hf O O Hf Hf Hf O Hf O Hf Hf O Hf O O O O O O O O O O O O Hf O O Hf O O Hf Hf O O O O O O O Nb O O O O Ho Ho Ho O Ho Nb O O O Ho Ho O", "tags": "0011110101001001111010101000011110000011100111111000010001011110000010012121122121112112222211121212122112222122222112121111111221211112222112121111111111111111111111", "positions_angstrom": [[3.792, 8.636, 7.62], [7.759, 6.128, 5.887], [9.71, 0.972, 9.231], [4.123, 8.448, 14.078], [10.4, 8.749, 8.799], [0.69, 10.074, 13.299], [2.529, 9.743, 5.691], [4.04, 5.464, 9.841], [0.84, 8.974, 7.494], [9.619, 7.376, 8.885], [9.82, 1.981, 8.023], [0.315, 0.647, 6.003], [1.751, 10.434, 12.017], [5.934, 2.507, 5.597], [5.158, 8.145, 8.362], [6.516, 4.025, 11.068], [9.734, 6.597, 15.496], [3.181, 1.055, 9.075], [5.377, 3.713, 12.186], [5.305, 6.587, 7.979], [2.182, 9.308, 10.84], [7.894, 6.068, 7.498], [5.098, 6.456, 10.648], [7.062, 10.428, 5.551], [10.196, 1.345, 10.627], [6.581, 5.103, 5.439], [7.075, 1.338, 7.749], [5.059, 8.904, 5.314], [7.426, 7.683, 5.478], [5.191, 7.976, 9.981], [7.07, 1.584, 12.715], [6.358, 3.069, 9.764], [9.322, 4.734, 11.331], [0.003, 4.905, 6.026], [1.467, 10.311, 6.776], [2.9, 5.617, 5.82], [6.392, 8.9, 7.619], [5.436, 4.038, 5.904], [3.264, 2.276, 13.137], [6.455, 5.572, 10.535], [6.509, 0.591, 10.181], [0.161, 3.307, 5.873], [8.515, 2.015, 5.7], [7.94, 4.026, 11.898], [0.811, 8.96, 10.088], [2.639, 8.027, 11.646], [2.697, 2.199, 10.054], [10.061, 1.415, 15.025], [6.092, 1.622, 9.029], [7.073, 1.446, 6.131], [10.377, 5.223, 7.625], [4.625, 1.343, 8.328], [3.629, 8.592, 5.984], [8.971, 4.95, 9.758], [6.535, 8.962, 5.98], [9.963, 1.967, 6.403], [4.356, 5.309, 8.244], [3.208, 10.112, 9.89], [9.2, 5.596, 5.305], [4.063, 3.695, 13.196], [7.565, 9.516, 11.975], [6.666, 0.324, 11.812], [9.329, 10.002, 8.775], [1.372, 5.433, 5.352], [4.016, 4.548, 5.233], [2.956, 5.472, 7.446], [5.168, 4.098, 7.52], [2.117, 0.875, 7.85], [0.889, 1.654, 15.942], [3.246, 7.139, 5.413], [9.157, 5.873, 8.478], [0.126, 3.94, 11.655], [4.016, 7.271, 23.533], [2.587, 5.4, 17.534], [0.518, 10.085, 23.488], [5.89, 10.136, 19.387], [4.06, 9.096, 19.825], [0.518, 3.466, 21.998], [4.018, 8.717, 22.011], [6.534, 8.91, 15.243], [5.77, 4.88, 21.516], [2.594, 4.866, 19.473], [0.111, 1.101, 13.485], [5.709, 4.196, 17.764], [4.017, 3.465, 22.0], [0.887, 4.607, 15.763], [7.482, 8.818, 19.914], [5.77, 10.13, 21.526], [0.517, 4.831, 23.473], [7.515, 10.085, 23.487], [7.52, 4.832, 23.473], [2.268, 4.879, 21.517], [5.43, 6.53, 16.662], [3.742, 0.306, 15.871], [2.207, 9.174, 19.125], [7.515, 2.027, 23.529], [3.347, 2.972, 16.961], [7.515, 7.272, 23.532], [6.761, 1.726, 16.143], [5.767, 6.127, 23.103], [5.786, 5.282, 19.499], [4.016, 2.025, 23.531], [0.518, 8.719, 22.013], [8.991, 7.845, 19.068], [4.266, 4.861, 16.429], [2.268, 2.35, 21.716], [9.268, 7.604, 21.721], [7.518, 8.718, 22.012], [9.266, 10.131, 21.531], [3.055, 6.874, 13.275], [5.767, 7.604, 21.72], [2.267, 10.132, 21.529], [9.267, 6.126, 23.103], [9.266, 0.884, 23.112], [2.267, 6.127, 23.103], [0.391, 8.51, 19.753], [6.817, 2.418, 18.138], [0.518, 2.027, 23.528], [9.252, 4.603, 19.33], [5.767, 0.88, 23.11], [10.085, 8.972, 12.95], [9.468, 4.427, 16.101], [3.226, 6.336, 15.306], [7.712, 6.174, 19.277], [0.624, 3.993, 19.801], [5.326, 1.468, 18.953], [5.704, 9.434, 17.56], [9.266, 2.352, 21.718], [4.021, 10.083, 23.485], [8.876, 3.44, 17.73], [4.019, 4.831, 23.473], [7.654, 4.843, 15.398], [7.897, 7.181, 13.852], [8.47, 8.512, 17.314], [1.352, 6.444, 16.188], [9.268, 4.879, 21.516], [5.766, 2.352, 21.717], [7.516, 3.466, 21.999], [2.268, 7.605, 21.721], [4.059, 3.718, 19.887], [7.431, 10.251, 16.535], [2.267, 0.882, 23.111], [7.649, 0.572, 18.392], [0.518, 7.271, 23.532], [2.277, 8.187, 17.391], [4.916, 6.714, 12.22], [1.141, 6.951, 14.022], [1.678, 9.723, 14.466], [9.245, 2.809, 14.872], [2.556, 1.372, 16.812], [9.148, 0.214, 15.522], [2.146, 0.509, 18.408], [3.041, 4.878, 12.862], [5.199, 10.299, 12.368], [7.012, 2.976, 14.33], [4.315, 8.382, 16.286], [3.577, 0.095, 13.697], [9.568, 6.203, 12.009], [6.198, 8.382, 13.113], [9.741, 7.213, 13.557], [9.994, 6.047, 18.072], [7.397, 3.606, 19.84], [4.82, 3.886, 14.655], [7.46, 6.991, 16.016], [1.402, 2.34, 11.726], [4.097, 6.251, 19.548]]}, "notes_on_the_results": {"known_limit": "Where our DFT code holds a lanthanide's 4f shell in the core, it uses pslibrary's PAW files with an added f projector. That projector was set by agreement with VASP, so a repeat in VASP isn't wholly independent. "}, "run_times": ["melt and quench of 2 cells with the learned potential PET-MAD, 64 runs (166 atoms): 2,017 to 4,886 s each on 4 vCPUs (AMD EPYC, Intel Xeon).", "r²SCAN relaxation in our DFT code, 128 runs (166 atoms): 128 to 1,450 s each on 16 vCPUs (AMD EPYC, Intel Xeon).", "HSE06 single point in our DFT code, 4 runs (166 atoms): 413 to 630 s each on 16 vCPUs (AMD EPYC)."]}